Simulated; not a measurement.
{"formula": "Ca2NbN3", "space_group": "C2/c", "property": "large polarons", "method": {"name": "r²SCAN, by Fröhlich's model and Feynman's solution of it, from the band masses, the Born charges and the vibrations at Γ", "program": "dft", "known_error": "In our tests on six simple semiconductors and halides, the electrons' coupling lay within 20% of the value that follows from measurements in five (listed by Devreese, arXiv:cond-mat/0004497) and was half of it in CuCl (whose measured phonon we took from memory), and holes, edges of d or f bands and compounds of Pb, Bi or Po weren't tested."}, "notes": ["The remaining notes are on the crystal's structure and ground state.", "The gap in r²SCAN is typically 20 to 30% too narrow, by our tests."], "caution": "The crystal's structure or ground state is in some doubt; see the notes after the results.", "structure": {"cell": {"a": 10.343, "b": 6.724, "c": 5.949, "beta": 116.94}, "sites": [["Ca", "8f", 0.1672, 0.0837, 0.0798], ["Nb", "4e", 0, 0.4195, 0.25], ["N", "4e", 0, 0.1332, 0.25], ["N", "8f", 0.1416, 0.4385, 0.0617]], "relaxed_in": "r²SCAN", "starting_structure": "a guess, made by putting other elements into another crystal's structure, and relaxing or resizing it with learned potentials"}, "values": {"electron_frohlich_coupling": null, "electron_polaron_binding_meV": null, "electron_polaron_mass_m_e": null, "hole_frohlich_coupling": null, "hole_polaron_binding_meV": null, "hole_polaron_mass_m_e": null, "mean_longitudinal_polar_phonon_meV": null}, "ground_state": {"method": "r²SCAN", "program": "dft", "energy_above_hull_meV_per_atom": 17, "magnetic_order": "none"}, "notes_on_the_results": {"notes": ["A vibration at Γ is too near zero to tell whether the crystal would distort. It lies at 14i cm⁻¹, and its kinetic energy is 45% Nb, 36% N and 19% Ca. The model can't be solved with that vibration. ε∞, which doesn't depend on the vibrations, is 6.11.", "The remaining notes are on the crystal's structure and ground state.", "The crystal lies 17 meV per atom above another structure of this formula, one from our own calculations in space group Cc."]}, "run_times": {"this_property": ["r²SCAN DFPT Γ-point phonons, permittivity and Born charges with their ground state (12 atoms, 80 k-points, further k-points of its own for the field's response): 27 s on 16 vCPUs (AMD EPYC).", "r²SCAN DFPT Γ-point phonons with their ground state (12 atoms, 7×7×7 k-mesh): 53 s on 16 vCPUs (AMD EPYC).", "r²SCAN single point with band energies, 2 runs (12 atoms, 48 k-points): 10 s (bands at 105 k-points) and 11 s (bands at 197 k-points) on 16 vCPUs (AMD EPYC).", "r²SCAN single point with band energies (12 atoms, 48 k-points, bands at 1 k-point): 8 s on 4 vCPUs (AMD EPYC).", "Together these used 27 vCPU-minutes."]}}